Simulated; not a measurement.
{"formula": "Nb3V2W4", "space_group": "P-3m1", "property": "optical response and colour of a metal", "method": {"name": "r²SCAN", "program": "dft", "known_error": "In our tests on 21 metals, its reflectance near 633 nm missed the measured one by 4 percentage points in the median, but by 19 to 28 in copper, TiN and AuAl₂, and in an earlier test by 38 in VN."}, "notes": ["The spectrum is that of independent particles, without local fields or spin–orbit coupling. The free electrons' damping isn't calculated, but taken as 0.1 eV. The transitions between bands are smeared by 0.1 eV, and their lifetimes, which would smooth peaks and dips, are left out.", "A reflectance is a flat surface's at normal incidence, and the colour is that of its mirror reflection in daylight. They and ε are means over polarisations. The film is free-standing and has that mean ε, and the sunlight is AM1.5G. The sphere is far smaller than the wavelength, and a value for a range is a mean over photon energy.", "The lowest plasmon is taken as the first energy at which ε₁ rises through zero with an ε₂ under 2, or under 5 if that zero is sharp. The strongest peak of energy loss can lie far higher. Over 8 eV ε₁ often grazes zero, so the plasmon can be many eV wide, and another zero could have counted. Its energy hasn't been tested against measurement."], "structure": {"cell": {"a": 4.475, "c": 8.246}, "sites": [["Nb", "1a", 0, 0, 0], ["Nb", "2d", "1/3", "2/3", 0.4403], ["V", "2d", "1/3", "2/3", 0.7832], ["W", "2c", 0, 0, 0.3308], ["W", "2d", "1/3", "2/3", 0.1107]], "relaxed_in": "r²SCAN", "starting_structure": "a calculated one from the Alexandria database"}, "values": {"unscreened_plasma_energy_of_free_electrons_eV": 6.23, "least_unscreened_plasma_energy_over_polarisations_eV": 5.88, "polarisation_of_plasmon_and_onset": "none, as they are those of the mean ε", "lowest_plasmon_eV": 14.97, "interband_onset_eV": null, "reflectance_percent": {"450 nm": 58, "550 nm": 58, "633 nm": 60, "650 nm": 60}, "permittivity_at_633_nm": {"ε1": -2.7, "ε2": 26}, "interband_ε2": {"0.5 eV": 92, "0.75 eV": 46, "1 eV": 31, "1.25 eV": 25, "1.5 eV": 26, "2 eV": 26, "3 eV": 19, "5 eV": 23}, "plasmonic_quality_−ε1/ε2_at_633_nm": 0.1, "colour_CIELAB": {"L*": 81, "a*": 1, "b*": 1, "C*": 1}, "sunlight_absorbed_by_an_opaque_piece_percent": 33, "daylight_through_a_10_nm_film_percent": 17, "width_of_hyperbolic_range_eV": 0.0, "absorption_of_a_small_sphere_in_water_um2_per_um3": {"400 to 700 nm": 11, "700 to 1350 nm": 4.3}, "mean_interband_ε2_from_800_to_2500_nm": 38}, "ground_state": {"method": "r²SCAN", "program": "dft", "energy_above_hull_meV_per_atom": 65, "magnetic_order": "none"}, "notes_on_the_results": {"notes": ["The free electrons' plasma energy is 6.23 eV (6.4 across c and 5.9 along c). The mean ε₁ first rises through zero at 3.62 eV, but with an ε₂ of 15 that is too damped to count as a plasmon. The lowest zero that is sharp, or has little loss, is the plasmon at 14.97 eV.", "Up to 8 eV, the mean ε₂ of the transitions between bands has a local peak of 24 at 4.8 eV. It is already over 1 at 0.3 eV, the lowest energy that is looked at, so no onset is given. A clear window, in which it stays under 1 just above the plasmon, is looked for only where the plasmon lies under 5 eV.", "Between 0.5 and 5 eV, a small sphere of it in water absorbs with its most prominent peak at 3.68 eV, where its cross-section for each volume is 25 μm² per μm³ and ε is 0.86 + 14i for the polarisation that absorbs most. The sphere's plasmon needs ε₁ near −3.5 and a small ε₂.", "From 3.60 eV to 3.68 eV, ε₁ is negative for one polarisation and positive for another. But to count as hyperbolic it has to be larger in size than ε₂ in both, and no such range is 0.05 eV wide. Within that stretch it comes nearest at 3.63 eV, where ε is 0.32 + 15i across c and −0.37 + 15i along c."]}, "run_times": {"this_property": ["r²SCAN single point with independent-particle optics (9 atoms, 450 k-points, 152 bands, k·p interpolation between the k-points): 1.9 min on 4 vCPUs (AMD EPYC)."]}}